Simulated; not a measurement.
{"formula": "VOCl", "space_group": "Pmmn", "property": "quasiparticle band gap", "method": {"name": "G₀W₀ from r²SCAN, without phonons or spin–orbit coupling, but for the values that name the coupling", "program": "VASP 6.6.1", "known_error": "In our tests on 16 magnetic insulators of 3d metals, G₀W₀ from r²SCAN missed the measured gap, mostly an optical one, by 0.35 eV on average and by 1.1 at worst, and was usually too narrow."}, "notes": ["The d orbitals of V are filled as in the ground state, but neither r²SCAN nor G₀W₀ has a U.", "Whether the gap is direct is judged in the zone of the magnetic cell, which is twice as large as the crystal's primitive cell and folds its bands.", "VASP gives the quasiparticle levels, in the ground state's magnetic order, and our own scripts extrapolate them in k-points and basis and interpolate them between k-points.", "The remaining notes are on the crystal's structure and ground state.", "r²SCAN+U+rVV10 can choose the wrong magnetic order, or give one to a crystal that really has none."], "caution": "Some of these results are doubtful; see the notes after them.", "structure": {"origin_choice": 2, "cell": {"a": 3.31, "b": 3.753, "c": 7.917}, "sites": [["V", "2a", 0.25, 0.25, 0.1166], ["O", "2b", 0.25, 0.75, 0.0457], ["Cl", "2b", 0.25, 0.75, 0.6687]], "relaxed_in": "r²SCAN+U+rVV10 (U = 1 eV on V)", "starting_structure": "a measured one from the Crystallography Open Database"}, "values": {"band_gap_eV": 2.19, "gap_type": "indirect, but nearly direct", "least_direct_gap_eV": 2.25, "numerical_error_eV": 0.23, "band_gap_with_spin_orbit_eV": 2.18, "band_gap_in_r²SCAN_eV": 0.91, "quasiparticle_weight_at_valence_top": 0.69, "quasiparticle_weight_at_conduction_bottom": 0.68}, "measured": ["Measured: band gap 2.1 eV.", "Measured: band gap 2.0 eV (orthorhombic layered oxyhalide (FeOCl type), optical absorption).", "Measured: band gap 2.0 eV.", "Measured: band gap 2.0 eV (bulk)."], "ground_state": {"method": "r²SCAN+U+rVV10", "program": "our DFT code", "energy_above_hull_meV_per_atom": 0, "band_gap_eV": 1.56, "magnetic_order": "antiferromagnetic"}, "notes_on_the_results": {"notes": ["Other k-points, in another valley or along a flat band, lie so near an edge in energy that whether the gap is direct is too close to tell.", "By their charge within the atoms' spheres, at the nearest k-points that were calculated, the states at the top are 73% V d, and those at the bottom 79% V d. In these runs r²SCAN's own gap is 0.91 eV. The electrons' permittivity ε∞, in the RPA on r²SCAN's orbitals, is 4.2 on the finest mesh. The quasiparticles' weights Z are 0.69 at the top and 0.68 at the bottom.", "Convergence: meshes of 8 and 12 k-points, with the screening and the empty bands cut off at 100 eV, put the two edge states 2.34 eV apart. Extrapolating the mesh changes that by −0.07 eV, and extrapolating the basis by −0.08 eV. These steps are numerical, and only their sum is G₀W₀'s gap. The basis's effect was found on a coarse mesh, in the chemical cell with parallel spins, with cutoffs of up to 400 eV, and carried to these states by a fit on their orbitals. The gap's numerical error is about ±0.23 eV, mostly from the basis.", "With spin–orbit coupling and the spins along c, the gap is 2.18 eV. The shifts are those of like states in self-consistent r²SCAN+U, at the edges' k-points and others near them in energy. That run has a U of 4 eV, starts from the collinear filling of the d orbitals, and tries no other.", "The remaining notes are on the crystal's structure and ground state.", "In its magnetic order, a distortion strains the crystal by up to 0.3%, which is averaged out in the structure that is given."]}, "run_times": {"this_property": ["Our DFT code, r²SCAN+U+rVV10 single point with band energies (12 atoms, 192 k-points, bands at 5 k-points, spin-polarised): 6 s on 16 vCPUs (AMD EPYC)."]}}